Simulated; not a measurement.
{"formula": "TiNbO4", "space_group": "P2_1/c", "property": "band gap and magnetic moments under pressure", "method": {"name": "r²SCAN+U (U = 1.4 eV on Ti), from cells of slightly less and more volume with the shape and atoms relaxed, at 0 K", "program": "dft", "known_error": "In our tests of r²SCAN on nine mostly stiff crystals without moments, the gap's dE/d ln V was on average 1.0 eV from the measured one and its dE/dP 7 meV per GPa, though a soft crystal's error per GPa can be many times that, and those tests say nothing of a magnet's slopes."}, "notes": ["The remaining notes are on the crystal's structure and ground state.", "r²SCAN+U can choose the wrong magnetic order, or give one to a crystal that really has none.", "A U can give moments to a compound with one d electron that really has none, as it does the metal SrVO₃, and VO₂, whose ions really pair."], "caution": "The crystal's structure or ground state is in some doubt; see the notes after the results.", "values": {"gap_slope_with_pressure_meV_per_GPa": -22.2, "gap_slope_with_log_volume_eV": 4.73, "least_direct_gap_slope_with_log_volume_eV": 3.63, "log_moment_slope_with_log_volume": 0.71, "hydrostatic_bulk_modulus_GPa": 213}, "structure": {"cell": {"a": 5.616, "b": 4.728, "c": 5.652, "beta": 114.12}, "sites": [["Ti", "2a", 0, 0, 0], ["Nb", "2d", 0.5, 0, 0.5], ["O", "4e", 0.162, 0.1981, 0.3648], ["O", "4e", 0.3574, 0.7073, 0.665]], "relaxed_in": "r²SCAN+U (U = 1.4 eV on Ti)", "starting_structure": "a calculated one from the Alexandria database"}, "ground_state": {"method": "r²SCAN+U", "program": "dft", "energy_above_hull_meV_per_atom": 6, "band_gap_eV": 0.27, "magnetic_order": "antiferromagnetic"}, "notes_on_the_results": {"notes": ["With 1% less and more volume (steps of 0.01 in ln V), and the shape and atoms relaxed, in the same magnetic order, the pressure changes by +2.17 and −2.08 GPa, which is a bulk modulus of 213 GPa. Each 1% of volume changes a by 0.32%, b by 0.36% and c by 0.29%, and the angles too.", "The r²SCAN+U gap changes by −47 meV when squeezed and by +48 meV when stretched, so dE/d ln V is 4.73 eV and dE/dP is −22.2 meV per GPa.", "The least direct gap changes by −35 meV when squeezed and by +37 meV when stretched, so its dE/d ln V is 3.63 eV and its dE/dP is −17.1 meV per GPa.", "The integral of the spin density's size, which is 0.17 μB per atom, changes by −0.74% when squeezed and by +0.69% when stretched, so d ln m/d ln V is 0.71.", "The remaining notes are on the crystal's structure and ground state.", "The crystal lies 6 meV per atom above another structure of this formula, one from Alexandria in space group C2/m."]}, "run_times": {"this_property": ["r²SCAN+U relaxation in a fixed cell, 7 runs (24 atoms, 144 k-points, spin-polarised): from 16 s (1 step) to 2.0 min (4 steps) on 16 vCPUs, summing to 8.6 min.", "r²SCAN+U single point with band energies, 3 runs (24 atoms, 144 k-points, spin-polarised): from 45 s (bands at 164 k-points) to 1.7 min (bands at 156 k-points) on 16 vCPUs (Intel Xeon), summing to 3.6 min.", "Together these used 3.3 vCPU-hours."]}}